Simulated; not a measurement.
{"formula": "CaMg14CoO16", "space_group": "Pmmm", "property": "refractive index and optical absorption", "method": {"name": "r²SCAN+U by independent particles, moved to HSE06's gap, without excitons, local fields, phonons or spin–orbit coupling", "program": "dft", "known_error": "We have no test on magnets, and in our tests on 54 other crystals with direct gaps over 1.2 eV, it missed the refractive index measured below the gap by 3% on average."}, "notes": ["In a magnet one shift for all transitions is crude, and those within an ion's own shell, which colour many such crystals, are missing. Its magnetic order, with its orbitals, has less symmetry than the given structure, and so adds to any difference between polarisations. Domains, or warmth, would average that part out.", "The onsets share the error of HSE06's gap. In our tests on 44 magnetic insulators of 3d metals, HSE06 missed the measured gap, mostly an edge of absorption, by 0.7 eV on average, and was usually too wide.", "The remaining notes are on the crystal's structure and ground state.", "In our tests on oxides, the gap in r²SCAN with a U missed measured ones by 0.5 eV on average, and was about as often too wide as too narrow.", "r²SCAN+U can choose the wrong magnetic order, or give one to a crystal that really has none."], "caution": "Some of these results are doubtful; see the notes after them.", "values": {"refractive_index_at_long_wavelengths": 1.72, "electronic_permittivity": 2.96, "refractive_index_at_589_nm": 1.74, "refractive_index_at_589_nm_by_polarisation": {"along a": 1.75, "along b": 1.74, "along c": 1.73}, "birefringence_at_long_wavelengths": 0.014, "birefringence_at_589_nm": 0.016, "abbe_number": 60, "onset_of_direct_absorption_at_1_per_μm_eV": 5.87, "onset_above_band_gap_eV": 1.23, "onset_of_direct_absorption_at_10_per_μm_eV": 5.97, "direct_absorption_at_589_nm_per_μm": 0, "efficiency_of_an_ideal_solar_cell_0.5_μm_thick_by_direct_absorption_percent": 0.0}, "structure": {"cell": {"a": 4.274, "b": 8.489, "c": 8.508}, "sites": [["Ca", "1a", 0, 0, 0], ["Mg", "1c", 0, 0, 0.5], ["Mg", "1g", 0, 0.5, 0.5], ["Mg", "2o", 0.5, 0.256, 0], ["Mg", "2p", 0.5, 0.251, 0.5], ["Mg", "2s", 0.5, 0, 0.2558], ["Mg", "2t", 0.5, 0.5, 0.2503], ["Mg", "4u", 0, 0.2537, 0.2537], ["Co", "1e", 0, 0.5, 0], ["O", "1b", 0.5, 0, 0], ["O", "1d", 0.5, 0, 0.5], ["O", "1f", 0.5, 0.5, 0], ["O", "1h", 0.5, 0.5, 0.5], ["O", "2m", 0, 0.2619, 0], ["O", "2n", 0, 0.252, 0.5], ["O", "2q", 0, 0, 0.2637], ["O", "2r", 0, 0.5, 0.2567], ["O", "4v", 0.5, 0.2503, 0.2495]], "relaxed_in": "r²SCAN+U (U = 2.3 eV on Co)", "starting_structure": "a calculated one from the Materials Project"}, "ground_state": {"method": "r²SCAN+U", "program": "dft", "energy_above_hull_meV_per_atom": 37, "magnetic_order": "antiferromagnetic"}, "notes_on_the_results": {"notes": ["Every transition is moved up by 1.16 eV, which makes the least direct gap 4.64 eV, as in HSE06. That is also its band gap. The calculated cell, of 64 atoms, is nearly 32 copies of a smaller one, whose bands it folds together, so the least direct gap here may be an indirect gap of that smaller cell.", "The transition across r²SCAN+U's least direct gap is forbidden or nearly so: its Kane energy 2|p|²/m is under 0.01 eV. The first transition at that point whose mean Kane energy is 1 eV or more lies 2.91 eV higher.", "Direct absorption that is under 1 per μm, but can still matter in a thick piece, begins at the least direct gap of 4.64 eV.", "Some polarisation reaches 1 per μm at 4.68 eV, but from 4.72 to 5.83 eV none does, and only at 6.22 eV do they all. By axis, it is first reached at 5.86 eV along a, 4.68 eV along b and 6.21 eV along c. In between, the strongest absorption falls back to 0.00 per μm, at 5.01 eV.", "Up to 12 eV, the mean ε₂, smoothed by 0.1 eV, has peaks of 0.33 at 6.0 eV and 4.0 at 10.6 eV.", "A weaker band lies below the main absorption, and the onset at 1 per μm may be either's."]}, "run_times": {"this_property": ["HSE06 single point with band energies (64 atoms, 12 k-points, bands at 6 k-points, spin-polarised): 2.4 min on 32 vCPUs (AMD EPYC).", "r²SCAN+U single point with independent-particle optics (64 atoms, 72 k-points, 435 bands, k·p interpolation between the k-points, spin-polarised): 7.1 min on 16 vCPUs (AMD EPYC).", "r²SCAN+U single point with independent-particle optics (64 atoms, 72 k-points, 1 k-point for the optics, 109 empty bands, spin-polarised): 4.9 min on 16 vCPUs (AMD EPYC).", "Together these used 4.5 vCPU-hours."]}}